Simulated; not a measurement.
{"formula": "BiAs3Se6", "space_group": "P2_1/m", "property": "spin–orbit splittings at the band edges", "method": {"name": "r²SCAN with spin–orbit coupling", "program": "dft", "known_error": "In our tests on 11 semiconductors with no atom heavier than tellurium, r²SCAN's split-off energies were typically 5% under the measured ones (in Carrier and Wei, arXiv:cond-mat/0403409), while its gaps are usually too narrow, and its spin splittings have had only one test against measurement (Sakano et al., arXiv:1205.3005)."}, "notes": ["The bands, and so the gap, were made self-consistent with spin–orbit coupling, with no atom moved.", "The crystal has an inversion, which with time reversal keeps every level twofold, so no band's spins are split.", "Coordinates of k are in the reciprocal axes of the conventional cell.", "The remaining notes are on the crystal's structure and ground state.", "With spin–orbit coupling a gap in r²SCAN+rVV10 is usually too narrow, so it needn't be nearer the real one than the gap without."], "caution": "The crystal's structure or ground state is in some doubt; see the notes after the results.", "values": {"r²SCAN_gap_without_the_coupling_eV": 0.71, "r²SCAN_gap_with_the_coupling_eV": 0.58, "valence_top_at": "near k = (0.51, 0.15, −0.46)", "conduction_bottom_at": "near k = (0.22, 0, −0.11)", "valence_spin_splitting_meV": 0, "valence_spin_splitting_coefficient_α_eV_Å": 0, "conduction_spin_splitting_meV": 0, "conduction_spin_splitting_coefficient_α_eV_Å": 0}, "structure": {"cell": {"a": 11.719, "b": 3.839, "c": 12.047, "beta": 108.46}, "sites": [["Bi", "2e", 0.1729, 0.25, 0.5016], ["As", "2e", 0.3637, 0.25, 0.9472], ["As", "2e", 0.5997, 0.25, 0.6326], ["As", "2e", 0.9162, 0.25, 0.1572], ["Se", "2e", 0.1398, 0.25, 0.9868], ["Se", "2e", 0.2478, 0.25, 0.2969], ["Se", "2e", 0.5604, 0.25, 0.8958], ["Se", "2e", 0.6031, 0.25, 0.4345], ["Se", "2e", 0.7398, 0.25, 0.2204], ["Se", "2e", 0.9836, 0.25, 0.6299]], "relaxed_in": "r²SCAN+rVV10", "starting_structure": "a calculated one from the Alexandria database"}, "ground_state": {"method": "r²SCAN+rVV10", "program": "dft", "energy_above_hull_meV_per_atom": 34, "magnetic_order": "none"}, "notes_on_the_results": {"notes": ["Without the coupling, neither edge is a threefold level that lies clear of the other bands, so no split-off energy is given.", "The remaining notes are on the crystal's structure and ground state.", "The ground state's band edges weren't searched for again with spin–orbit coupling, so its gap with that may be too wide.", "Spin–orbit coupling narrows the gap in r²SCAN+rVV10 little, if at all. In our tests on such compounds of Pb, Bi or Po, that gap was typically 20 to 30% narrower than HSE06's, which may itself be too wide."]}, "run_times": {"this_property": ["r²SCAN single point (20 atoms, 18 k-points): 14 s on 4 vCPUs (AMD EPYC).", "r²SCAN single point (20 atoms, 72 k-points): 14 s on 16 vCPUs (AMD EPYC).", "r²SCAN single point with band energies, 3 runs (20 atoms, 48 k-points): from 21 s (bands at 32 k-points) to 38 s (bands at 102 k-points) on 16 vCPUs (AMD EPYC), summing to 86 s.", "r²SCAN+SOC single point with band energies (20 atoms, 36 k-points, with a search for the band edges over many further k-points): 67 s on 16 vCPUs (AMD EPYC).", "Together these used 45 vCPU-minutes."]}}